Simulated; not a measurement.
{"what": "The passage of one K atom through monolayer 1T-TiS₂ with two S vacancies, one in each face and as close as they can be.", "series": ["Metals through monolayer 1T-TiS₂ with two S vacancies, one in each face and as close as they can be (the metal changes)", "K through openings in monolayer 1T-TiS₂ (the opening changes)", "K through sheets with two chalcogen vacancies, one in each face and as close as they can be (the sheet changes)"], "method": "Plane-wave PAW DFT in our DFT code, with a smooth cutoff about 360 eV, Gaussian smearing of 0.05 eV, a dipole correction and a search for lower electronic states at each minimum and top. Structures, and every value that names no other method, are from r²SCAN+rVV10 on a shifted 2×2 k-mesh, at its own lattice constant. The values of HSE06+rVV10, rev-vdW-DF2, RPBE are single points at those structures, and not their own minima or saddles. HSE06's rVV10 has our DFT code's own fitted damping. RPBE has no dispersion. Each value under energies includes the change that r²SCAN+rVV10 gave on a shifted 4×4 k-mesh. The periodic cell is neutral, with one guest, and the sheet free-standing, with no substrate, metal film or field. Energies are static, with no zero-point or thermal terms, and with collinear spin and no spin–orbit coupling.", "search": "The learned potential PET-MAD-S 1.6 proposed the structures: it dropped the atom on up to ten spots of each face (or of one, where they're alike) and put it at 16 random places in the sheet, all within 3.2 Å of the defect's middle, and relaxed 9 ways through, of which 1 had its minima relaxed in DFT. The minima and tops given here were then relaxed in r²SCAN+rVV10, with every atom free and the cell fixed, the tops by a climbing elastic band. The atom was also dropped into the widest channel in r²SCAN+rVV10 itself. The path is the lowest over all those hops, which may be joined through copies by symmetry. Hops that looked far lower than the highest weren't climbed. No path was tried on which the atom stays behind in place of one of the sheet's, so a lower route may exist.", "lab_check": "The barriers are unchecked, as we found no measured one for a metal's passage through a known opening. Against related measurements, mostly on supported sheets or bulk crystals, r²SCAN+rVV10 missed two of our marks. Taking a top under the free atom's energy plus 0.3 eV as passable, it gave 4 of 5 reported outcomes (3 of them inferred with DFT's help), but not the only one that was blocked, Au at bilayer silica. For K on graphene it gave a binding 46% (0.46 eV) stronger, and a height just over 7% lower, than those on graphite, against marks of 25% and 7%. It met our marks on 6 bond lengths in graphene's holes (1.2% off on average; 4 are EXAFS fits of N-doped carbon powders) and on adatoms' sites and magnetism (5 of 6 right, but not Co's site).", "known_errors": "The search can miss a lower path or minimum. A second one, with other random starts and twice the effort, moved 5 of 58 random cases' barriers by over 0.1 eV: one down by 0.4 eV (53%), and four up by 8 to 14%. Another learned potential led DFT to a barrier over 0.1 eV lower in 2 of 27 (by 4 to 5%), and to such a deeper minimum in 1 of 28 (by 7% of its binding). Cells about twice as large moved 10 barriers by 0.05 eV on average (1.5% of their mean, but 45% of the smallest), and their binding energies by up to 7%, though the cases that depend most on the k-mesh weren't among them. In 4 cases VASP, on the same structures, differed by up to 0.02 eV in the barrier (at most 8%) and up to 0.13 eV in the binding energy (29% of that one).", "definitions": "A minimum counts if the guest has pulled none of the sheet's atoms from its place and lies within 4.0 Å of the defect's axis, or else only where no other was found. A landing is the lowest such one that an atom dropped from that side relaxed into, which can lie within the sheet, or at which the proposed paths stopped at over 1.9 Å from the middle on that side, if the way from there has the same top. A barrier is the path's top over that landing, so it leaves out the energy to get away again afterwards. The binding energy is the free atom's and the empty sheet's, less that of the deepest minimum that counts, which needn't lie on the path. A height is over the sheet's middle plane, as that lies about the atom. The solid metal is bcc K.", "empty_sheet": {"cell": "Ti16S30", "unstrained_lattice_constant_A": 3.411, "faces_are_alike": true, "widest_straight_channel_radius_to_the_nuclei_A": 2.22, "cell_moment_muB": {"r²SCAN+rVV10": 4.0, "HSE06+rVV10": 4.0, "rev-vdW-DF2": 3.29, "RPBE": 3.78}, "work_function_of_the_upper_face_eV": 5.61, "about": "This is the lowest form that was found from starts near the plain cut. One whose atoms have hopped to other sites could be lower.", "largest_move_as_the_opening_relaxed_A": 0.51}, "free_atom_moment_muB": {"r²SCAN+rVV10": 1.0, "HSE06+rVV10": 1.0, "rev-vdW-DF2": 1.0, "RPBE": 1.0}, "energies": {"barrier_from_above_eV": {"r²SCAN+rVV10": 2.4, "HSE06+rVV10": 2.34, "rev-vdW-DF2": 2.21, "RPBE": 2.45}, "binding_energy_eV": {"r²SCAN+rVV10": 3.09, "HSE06+rVV10": 3.16, "rev-vdW-DF2": 2.8, "RPBE": 2.49}, "top_over_the_free_atom_eV": {"r²SCAN+rVV10": -0.69, "HSE06+rVV10": -0.82, "rev-vdW-DF2": -0.59, "RPBE": -0.04}, "deepest_minimum_over_the_solid_metal_eV": {"r²SCAN+rVV10": -2.17}, "top_over_the_solid_metal_eV": {"r²SCAN+rVV10": 0.23}, "deepest_minimum_over_an_adatom_on_the_perfect_sheet_eV": {"r²SCAN+rVV10": 0.36, "HSE06+rVV10": 0.01, "rev-vdW-DF2": 0.41, "RPBE": 0.4}, "top_over_an_adatom_on_the_perfect_sheet_eV": {"r²SCAN+rVV10": 2.76, "HSE06+rVV10": 2.35, "rev-vdW-DF2": 2.62, "RPBE": 2.85}}, "agreement": {"barrier_from_above": "The 4 functionals span 0.24 eV (10% of r²SCAN+rVV10's value), and agree on the sign.", "binding_energy": "The 4 functionals span 0.67 eV (22% of r²SCAN+rVV10's value), and agree on the sign.", "top_over_the_free_atom": "The 4 functionals span 0.78 eV (113% of r²SCAN+rVV10's value), and agree on the sign."}, "rates": {"about": "log₁₀ of the passages a second of an atom at the upper landing, by Arrhenius's law with an assumed, and not calculated, attempt frequency of 10¹³ per second. It leaves out getting away on the far side, and the atom's leaving by easier ways.", "at_100_C": {"r²SCAN+rVV10": -19.4, "HSE06+rVV10": -18.6, "rev-vdW-DF2": -16.8, "RPBE": -20.1, "spread_in_decades": 3.2}, "at_400_C": {"r²SCAN+rVV10": -5.0, "HSE06+rVV10": -4.5, "rev-vdW-DF2": -3.5, "RPBE": -5.3, "spread_in_decades": 1.8}}, "landing_from_above": {"height_A": 2.93, "nearest_neighbours_A": {"S": [3.3], "Ti": [3.76, 3.81]}, "guest_hirshfeld_moment_muB": 0.01, "guest_bader_charge_e": 0.9, "largest_move_of_a_sheet_atom_A": 0.16, "cell_moment_muB": {"r²SCAN+rVV10": 4.99, "HSE06+rVV10": 1.0, "rev-vdW-DF2": 3.77, "RPBE": 4.26}, "about_the_moments": "On so coarse a k-mesh a hybrid can give a sheet with little or no gap a false moment.", "work_function_of_the_upper_face_eV": 4.54}, "top_of_the_path": {"height_A": 0.09, "nearest_neighbours_A": {"S": [2.91, 2.92, 3.15, 3.16, 3.23], "Ti": [3.1, 3.14, 3.39, 3.55]}, "guest_hirshfeld_moment_muB": 0.01, "guest_bader_charge_e": 0.78, "sheet_bonds_opened": ["S–Ti from 2.30 to 4.77 Å"], "sheet_bonds_made": ["S–Ti from 3.79 to 2.24 Å"], "largest_move_of_a_sheet_atom_A": 2.04, "cell_moment_muB": {"r²SCAN+rVV10": 5.0, "HSE06+rVV10": 5.0, "rev-vdW-DF2": 2.95, "RPBE": 2.99}, "work_function_of_the_upper_face_eV": 5.52, "energy_of_bending_the_sheet_alone_eV": 2.01}, "lower_minimum_away_from_the_opening": {"under_the_deepest_that_counts_eV": 0.16, "height_A": 3.67, "from_the_axis_A": 4.03, "nearest_neighbours_A": {"S": [3.04, 3.07, 3.15]}}, "path": {"about": "From above to below, in r²SCAN+rVV10, without the finer mesh. Energies count from the landing from above, and the images' include the smearing's entropy.", "steps": [{"minimum_eV": 0.0, "height_A": 2.93, "nearest_neighbours_A": {"S": [3.3], "Ti": [3.76, 3.81]}}, {"hop": "climbed", "top_eV": 2.41, "images_height_A": [2.93, 2.87, 1.85, 0.09, -1.22, -2.16, -2.67, -2.76, -2.93], "images_eV": [0.0, 1.12, 1.6, 2.41, 2.0, 1.56, 1.37, 0.17, 0.0], "images_cell_moment_muB": [5.0, 5.0, 5.0, 5.0, 5.0, 5.0, 5.0, 5.0, 5.0]}, {"minimum_eV": 0.0, "height_A": -2.93, "nearest_neighbours_A": {"S": [3.3], "Ti": [3.76, 3.81]}}], "crosses_this_far_from_the_axis_A": 0.7}, "structures": {"about": "Cartesian positions in Å, from r²SCAN+rVV10, of the guest and of 24 of the sheet's atoms about its way.", "cell": [[13.645, 0.0, 0.0], [-6.822, 11.817, 0.0], [0.0, 0.0, 17.0]], "empty": ["Ti -1.10 1.92 0.00", "S -0.89 3.58 1.48", "S -2.65 2.56 -1.48", "Ti 2.64 -4.57 0.00", "Ti 1.10 -1.92 0.00", "S 2.65 -2.56 1.48", "S 0.89 -3.58 -1.48", "Ti 2.85 1.65 -0.14", "S 4.23 0.52 1.38", "S 2.38 -0.47 -1.25", "Ti 0.89 4.48 -0.01", "S 2.57 3.41 1.38", "S 0.79 2.30 -1.25", "Ti 4.32 -1.47 -0.01", "S 4.38 2.52 -1.50", "S -4.38 -2.52 1.50", "Ti -4.32 1.47 0.01", "S -2.38 0.47 1.25", "S -4.23 -0.52 -1.38", "Ti -0.89 -4.48 0.01", "S 0.85 -5.42 1.43", "Ti -2.85 -1.65 0.14", "S -0.79 -2.30 1.25", "S -2.57 -3.41 -1.38"], "landing_from_above": ["K 1.25 0.37 2.87", "Ti -1.12 1.92 -0.08", "S -0.88 3.53 1.47", "S -2.70 2.59 -1.48", "Ti 2.63 -4.58 0.03", "Ti 1.12 -1.94 -0.16", "S 2.61 -2.51 1.44", "S 0.90 -3.66 -1.53", "Ti 2.86 1.65 -0.27", "S 4.17 0.52 1.34", "S 2.42 -0.46 -1.35", "Ti 0.88 4.50 -0.02", "S 2.54 3.34 1.35", "S 0.78 2.31 -1.31", "Ti 4.35 -1.49 -0.05", "S 4.43 2.56 -1.53", "S -4.37 -2.52 1.53", "Ti -4.34 1.48 0.04", "S -2.35 0.48 1.25", "S -4.24 -0.51 -1.35", "Ti -0.89 -4.50 0.01", "S 0.84 -5.41 1.46", "Ti -2.86 -1.64 0.15", "S -0.73 -2.23 1.19", "S -2.57 -3.40 -1.36"], "top_of_the_path": ["K 0.30 -0.67 0.08", "Ti -1.21 2.05 0.17", "S -0.94 3.71 1.62", "S -2.70 2.57 -1.39", "Ti 2.39 -4.72 0.06", "Ti 2.39 -2.38 -1.52", "S 2.56 -2.37 0.78", "S 0.59 -3.69 -1.53", "Ti 2.90 1.73 -0.31", "S 4.16 0.55 1.27", "S 2.84 -0.20 -1.85", "Ti 0.84 4.48 0.05", "S 2.54 3.34 1.35", "S 0.69 2.21 -1.15", "Ti 4.51 -1.25 -0.18", "S 4.47 2.64 -1.54", "S -4.55 -2.59 1.69", "Ti -4.32 1.49 0.14", "S -2.32 0.47 1.43", "S -4.12 -0.56 -1.18", "Ti -1.02 -4.37 0.28", "S 0.80 -5.41 1.54", "Ti -2.90 -1.71 0.52", "S -1.08 -2.64 1.74", "S -2.61 -3.35 -1.15"]}, "run_times": ["relaxation with r²SCAN+rVV10 in our DFT code (3 atoms): 6 s on 8 vCPUs (AMD EPYC).", "starting structures, relaxed by the learned potential PET-MAD-S 1.6 (46 atoms): 52 s on 4 vCPUs (AMD EPYC).", "r²SCAN+rVV10 relaxations in our DFT code, with searches for lower electronic states, 20 runs (46 to 47 atoms): 158 to 966 s each on 16 vCPUs (AMD EPYC, Intel Xeon).", "a search for resting places and paths, by the learned potential PET-MAD-S 1.6 (47 atoms): 349 s on 8 vCPUs (AMD EPYC).", "r²SCAN+rVV10 climbing elastic band in our DFT code, with a search for lower electronic states at its top (47 atoms): 875 s on 16 vCPUs (Intel Xeon).", "single points in our DFT code, with searches for lower electronic states, by r²SCAN+rVV10, rev-vdW-DF2, RPBE, 4 runs (1 to 47 atoms): 33 to 661 s each on 16 vCPUs (AMD EPYC).", "HSE06+rVV10 single point in our DFT code, started from r²SCAN+rVV10's, with searches for lower electronic states, 2 runs (47 atoms): 53 to 64 s each on one H100.", "single points in our DFT code, with searches for lower electronic states, by r²SCAN+rVV10 (46 atoms): 129 s on 16 vCPUs (Intel Xeon).", "HSE06+rVV10 single point in our DFT code, started from r²SCAN+rVV10's, with searches for lower electronic states, 2 runs (1 to 46 atoms): 10 to 56 s each on one H200.", "r²SCAN+rVV10 relaxation of the solid metal in our DFT code (1 atoms): 9 s on 8 vCPUs (AMD EPYC)."]}